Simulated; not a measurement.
{"formula": "CaZnOS", "space_group": "P6_3mc", "property": "point defect", "of": {"defect": "V on Zn's site"}, "method": {"name": "r²SCAN supercell at one k-point, searched from several starting structures in PBEsol, relaxed in VASP, given its energies by single points in our DFT code, corrected for its size, and set against HSE06's band edges", "program": "VASP 6.6.1 for the supercells' structures, with our DFT code for their energies, our DFT code for the band edges and the permittivity, and pydefect 0.10.1 for the correction", "known_error": "Twenty-nine levels of Ti to Cu, nearly all in tetrahedral semiconductors, were 0.2 eV from measured ones on average, but both in gaps of over 3.5 eV were 0.8 too high; formation energies were 0.5 eV off for Schottky and Frenkel pairs, nearly all in halides, and a like calculation of neutral oxygen vacancies was 0.8 eV off. All those tests but the oxygen vacancies' had VASP's energies for the supercells, and not our DFT code's. The cells weren't relaxed again in our DFT code, which would usually change the energies only slightly. A capture's relaxation and emission peak are more sensitive to that."}, "notes": ["The remaining notes are on the crystal's structure and ground state.", "The gap in r²SCAN is typically 20 to 30% too narrow, by our tests."], "caution": "Some of these results are doubtful; see the notes after them.", "values": {"host_band_gap_eV": 4.04, "stable_charges": [3, 2, 1, 0, -2], "further_charges_may_be_stable": true, "transition_levels": [{"charges": "+3/+2", "above_valence_band_eV": 0.09, "below_conduction_band_eV": 3.95}, {"charges": "+2/+1", "above_valence_band_eV": 0.81, "below_conduction_band_eV": 3.23}, {"charges": "+1/0", "above_valence_band_eV": 2.68, "below_conduction_band_eV": 1.36}, {"charges": "0/-2", "above_valence_band_eV": 3.94, "below_conduction_band_eV": 0.1}], "formation_energy_with_fermi_level_at_valence_band_top_eV": {"+3": -1.48, "+2": -1.4, "+1": -0.58, "0": 2.1, "-1": 6.09, "-2": 9.98, "-3": 14.83}, "formation_energy_with_fermi_level_in_mid_gap_eV": 1.44, "growth_for_these_energies": {"favours_the_defect": "most", "chemical_potentials_from_elements_at_0_K_eV": {"V": -1.88, "Zn": 0.0}, "in_equilibrium_with": ["the phases into which the crystal would decompose, in its place", "elemental Zn", "solid CaO from the Materials Project", "solid ZnS from the Materials Project", "solid CaS from the Materials Project", "solid Ca₁₀V₆O₂₄S (structure by analogy)"]}, "unpaired_electrons": {"+3": 0, "+2": 1, "+1": 2, "0": 3, "-2": 3}, "capture_of_a_carrier": {"charge_before": 0, "captures": "hole", "zero_phonon_line_eV": 2.68, "relaxation_energy_eV": null, "mean_phonon_energy_meV": null, "huang_rhys_factor": null, "classical_barrier_to_nonradiative_capture_eV": null, "emission_peak_if_radiative_eV": null, "emission_width_at_300_K_eV": null}}, "structure": {"cell": {"a": 3.75, "c": 11.333}, "sites": [["Ca", "2b", "1/3", "2/3", 0], ["Zn", "2a", 0, 0, 0.229], ["O", "2a", 0, 0, 0.0616], ["S", "2b", "1/3", "2/3", 0.3107]], "relaxed_in": "r²SCAN", "starting_structure": "a calculated one from the Materials Project"}, "ground_state": {"method": "r²SCAN", "program": "our DFT code", "energy_above_hull_meV_per_atom": 5, "magnetic_order": "none"}, "notes_on_the_results": {"notes": ["Charges from +3 to −3 were calculated, in a supercell of 56 atoms whose images lie 9.9 Å apart. There, at one mean-value k-point, away from Γ, VASP relaxed 39 defect structures with PBEsol, and then, with r²SCAN, the best at each charge that the defect held. A relaxation stops, often at its first step in the second functional, once it is predicted to gain under 4 meV more in the first or 8 meV in the second, and that gain is counted. One that runs out of steps may have up to 50 meV left. The size correction (after Kumagai and Oba) uses a static permittivity of 10.3.", "Aligned by the mean electrostatic potential, HSE06's valence-band top lies 0.49 eV below r²SCAN's, and its conduction-band bottom 0.15 eV above r²SCAN's, whose gap is 3.40 eV with the supercell's settings. Unless it is said below, a deep level stays put while those edges move, so its depth changes by that edge's shift.", "The formation energies and levels are from single points in our DFT code with r²SCAN, at the same k-point, on the structures that VASP relaxed: the perfect cell's and the defect's at charges of +3, +2, +1, 0, −1, −2 and −3. The elements' energies are our DFT code's too, as the chemical potentials are. The structures, the spins, the orbitals that decide which states count and the relaxation that follows a capture are VASP's. So are r²SCAN's own gap and band edges above.", "The level (0/−2) takes more than one electron at once, but there the charge −1 lies 0.05 eV higher, so near that a negative U isn't shown.", "At a charge of +3, it has 1 O at 1.69 Å and 3 S at 2.18 Å, where Zn had 1 O at 1.90 Å and 3 S at 2.35 Å. At a charge of +2, with one unpaired electron and 89% of the atoms' spin on one V, it has 1 O at 1.71 Å and 3 S at 2.25 to 2.28 Å, where Zn had 1 O at 1.90 Å and 3 S at 2.35 Å. At a charge of +1, with two unpaired electrons and 94% of the atoms' spin on one V, it has 1 O at 1.78 Å and 3 S at 2.36 Å, where Zn had 1 O at 1.90 Å and 3 S at 2.35 Å. At a charge of 0, with three unpaired electrons and 95% of the atoms' spin on one V, it has 1 O at 1.85 Å and 3 S at 2.47 Å, where Zn had 1 O at 1.90 Å and 3 S at 2.35 Å. At a charge of −2, with three unpaired electrons and 95% of the atoms' spin on one V, it has 1 O at 1.93 Å and 3 S at 2.47 to 2.59 Å, where Zn had 1 O at 1.90 Å and 3 S at 2.35 Å, and lies 0.4 Å off the site, and 2 Zn atoms have moved 0.9 Å towards the defect's site.", "These energies put the crystal 5 meV per atom above its competing phases of other formulas, which is within the functional's error, so it is taken as level with them, which narrows the chemical potentials' range or fixes them.", "At a charge of 0 the defect can capture a hole from the valence-band top, which frees 2.68 eV. The energy that the atoms then give to phonons is too sensitive to the small forces that were left on the initial structure, so it isn't given, and nor is what follows from it. Any error in HSE06's gap passes into these energies. Transitions within V's own d or f shells weren't calculated.", "Where V has a partly filled d or f shell, its levels are less sure, since r²SCAN misplaces such a shell. That near the valence-band top, and at so high a charge, (+3/+2) may not lie in the gap at all, given the error of the correction for the cell's size. That near the conduction-band bottom, and at so high a charge, (0/−2) may not lie in the gap at all, given the error of the correction for the cell's size.", "O₂ is taken as no richer than at 1000 K and 1 bar, and all else is at 0 K. With the Fermi level less than 0.70 eV above the valence-band top its energy is below zero, so it would form until it had pushed the Fermi level back.", "At a charge of −3, where it isn't stable, the last carriers may be the band's own, which only so small a cell holds near the defect. The size correction reaches 2.0 eV, so the energy at a charge of +3 and −3 is less sure. The level (+3/+2) lies inside r²SCAN's own valence band, and would leave the gap if it moved with that edge to HSE06's. The level (0/−2) lies inside r²SCAN's own conduction band, and would leave the gap if it moved with that edge to HSE06's. Only the nearest neighbours are listed, so longer bonds may be left out. HSE06 often makes so wide a gap too narrow, by a few tenths of an eV or, in the widest, by over 2 eV, so levels may lie further from one edge or both than is given, and one just inside the true gap may be missed. The edges' error also passes into the formation energies of charged states, and of those with a shallow or localised carrier."]}, "run_times": {"this_property": ["Our DFT code, r²SCAN single point (8 atoms, 72 k-points): 8 s on 4 vCPUs (Intel Xeon Platinum 8223CL).", "Our DFT code, HSE06 single point (8 atoms, 50 k-points): 16 s on 16 vCPUs (Intel Xeon).", "Our DFT code, r²SCAN single point with band energies (8 atoms, 192 k-points, bands at 4 k-points): 11 s on 4 vCPUs (Intel Xeon).", "Our DFT code, r²SCAN DFPT Γ-point phonons, permittivity and Born charges with their ground state (8 atoms, 72 k-points, further k-points of its own for the field's response): 42 s on 4 vCPUs (AMD EPYC).", "pydefect, finite-size charge corrections, 43 runs: 2 to 3 s each on 4 vCPUs, summing to 1.7 min.", "Our DFT code, r²SCAN single point, 8 runs (56 atoms, 1 k-point): from 14 s (charged cell) to 60 s (spin-polarised, charged cell) on 4 vCPUs (Intel Xeon), summing to 4.9 min.", "Its runs, timed or not, include those on the perfect crystal, and any on an element, but not those behind its hull of competing phases."]}}